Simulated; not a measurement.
{"formula": "Ti3CuZn2", "space_group": "P4/mmm", "property": "magnetic ground state among collinear orders", "method": {"name": "r²SCAN", "program": "dft", "known_error": "On metals with no moment on V to Ni or in an f shell in our tests, it told rightly whether a magnet has a net moment or is an antiferromagnet in 4 of 7, gave moments to 7 of 18 that have no magnetic order, and made weak magnets' moments several times too large. Its competing phases and elements may have used any of our builds. Put on one zero, their energies agreed within 0.13 meV per atom in nine of ten, but about one magnetic run in fifty ended in another state."}, "notes": ["The moments are spins alone, and a site's is that within a sphere whose radius is about 0.4 of its atom's shortest bond.", "A label such as Ti1 counts that element's sites, in the structure's order.", "r²SCAN can give a metal moments that are too large, or that the real one lacks, and can choose the wrong order."], "caution": "Some of these results are doubtful; see the notes after them.", "values": {"magnetic_order": "antiferromagnetic", "kind_of_order_is_decided_in_this_method": false, "net_moment_μB_per_formula_unit": 0.0, "site_moments_μB": {"Ti1": [0.78, -0.78], "Ti2": [0.68, -0.68]}, "list_of_orders": [{"order": "the ground state's order (spins opposed in none of the Ti1–Ti1 pairs at 2.79 Å, all of the Ti2–Ti2 pairs at 3.67 Å and all of the Ti1–Ti2 pairs at 3.92 Å)", "energy_meV_per_magnetic_atom": -7.2}, {"order": "spins opposed in none of the Ti1–Ti1 pairs at 2.79 Å, all of the Ti2–Ti2 pairs at 3.67 Å and half of the Ti1–Ti2 pairs at 3.92 Å", "energy_meV_per_magnetic_atom": -5.5}, {"order": "spins opposed in none of the Ti1–Ti1 pairs at 2.79 Å, none of the Ti2–Ti2 pairs at 3.67 Å and all of the Ti1–Ti2 pairs at 3.92 Å", "energy_meV_per_magnetic_atom": -4.8}, {"order": "parallel spins", "energy_meV_per_magnetic_atom": 0}]}, "structure": {"cell": {"a": 2.805, "c": 11.426}, "sites": [["Ti", "1a", 0, 0, 0], ["Ti", "2g", 0, 0, 0.34], ["Cu", "1d", 0.5, 0.5, 0.5], ["Zn", "2h", 0.5, 0.5, 0.1704]], "relaxed_in": "r²SCAN", "starting_structure": "a calculated one from the Alexandria database"}, "ground_state": {"method": "r²SCAN", "program": "dft", "energy_above_hull_meV_per_atom": 25}, "notes_on_the_results": {"notes": ["By their coarse meshes of k-points, the list's energies can be several meV off.", "The magnetic order is undecided, since the lowest states are too close to rank with confidence. One of them has a net moment of 0.8 μB per formula unit, and the values are for another. Spins are parallel out to 2.81 Å, and opposed in all of the Ti2–Ti2 pairs at 3.66 Å and in all of the Ti1–Ti2 pairs at 3.88 Å. The spins form alternating (001) layers, 3.7 to 3.9 Å apart.", "This is the lowest state found from 15 collinear starts. The list's distances and energies, per Ti, are from rougher runs with fewer k-points, on the structure relaxed from parallel spins. With the two compared states relaxed and with the full k-points, this state lies 8.0 meV per Ti below parallel spins. The list leaves out further states, from −3.0 up."]}}